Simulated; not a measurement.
{"formula": "WRuIr2", "space_group": "Ama2", "property": "orbital make-up of the electronic states", "method": {"name": "r²SCAN, with Löwdin's projections of the states", "program": "our DFT code", "known_error": "In our tests on 61 crystals, our DFT code and VASP agreed within 0.05 eV on a centre and 1 point on a share nine times in ten, but another choice of orbitals often changes a share by 10 to 60% of itself, and typically moves a centre by 0.1 eV, or by 0.3 for an early metal's d and 0.7 for a metal's p."}, "notes": ["Our DFT code projects the states on free atoms' orbitals, made orthogonal by Löwdin's method, and our own script averages over energy, so counts and shares are approximate.", "A shell's centre is the mean energy of the middle 80% of its filled states, over all its element's atoms, and its marks are the means around their 10% and 90% points. Its count includes its share of the bonds, so a formally empty shell has one too.", "Energies are from the Fermi level, and states are counted down to −12 eV, or −17 for W 5d. A shell may have gaps between its marks, so its centre is a mean and needn't be a level. Weight in a distant band can pull a mark far out, and the centre too.", "Densities of states are of both spins, and are converged to about 5%, except beside narrow peaks and in dips. Those at the Fermi level are averaged over about 0.1 eV, so beside a steep edge they take in its tail.", "The rest of the states lies in shells that aren't named, such as most elements' outer s, or in no orbital, as between the atoms. Most metals' empty p shells aren't projected on, so their neighbours' counts and shares take in part of that weight.", "These states are calculated without spin–orbit coupling, which would split Ir 5d and W 5d."], "values": {"filled_shells": {"W 5d": {"electrons_per_atom": 4.8, "centre_eV": -3.64, "lower_mark_eV": -6.6, "upper_mark_eV": -1.1}, "Ru 4d": {"electrons_per_atom": 7.2, "centre_eV": -3.14, "lower_mark_eV": -6.1, "upper_mark_eV": -0.9}, "Ir 5d": {"electrons_per_atom": 7.8, "centre_eV": -4.0, "lower_mark_eV": -6.6, "upper_mark_eV": -1.3}}, "states_at_the_fermi_level_per_eV_per_atom": 0.39, "mean_states_per_eV_per_atom_in_ranges_from_the_fermi_level": {"−1.5 to 0 eV": 0.79, "−0.3 to 0 eV": 0.39, "0 to 0.3 eV": 0.43, "0 to 1.5 eV": 0.76}, "shares_at_the_fermi_level_percent": {"Ir 5d": 46, "Ru 4d": 28, "W 5d": 15, "the rest": 10}, "states_at_the_fermi_level_per_eV_per_atom_of_its_element": {"W 5d": 0.24, "Ru 4d": 0.45, "Ir 5d": 0.36}}, "structure": {"cell": {"a": 4.373, "b": 9.494, "c": 5.502}, "sites": [["W", "4b", 0.25, 0.1652, 0], ["Ru", "4b", 0.25, 0.4176, 0.2528], ["Ir", "4b", 0.25, 0.1664, 0.5031], ["Ir", "4b", 0.25, 0.4172, 0.7539]], "relaxed_in": "r²SCAN", "starting_structure": "a calculated one from the Open Quantum Materials Database"}, "ground_state": {"method": "r²SCAN", "program": "our DFT code", "energy_above_hull_meV_per_atom": 16, "magnetic_order": "none"}, "notes_on_the_results": {"notes": ["Within 1.5 eV of the Fermi level the density of states, per eV and atom and averaged over about 0.1 eV, is highest (1.42) at +1.25 eV. Within 1.5 eV of the Fermi level it is lowest (0.39) at −0.15 eV.", "The remaining notes are on the crystal's structure and ground state.", "The crystal lies 16 meV per atom above another structure of this formula, one built by analogy with a form of WOsIr₂, in space group Cmcm."]}, "run_times": {"this_property": ["Our DFT code, r²SCAN single point with density of states (8 atoms, 8×8×8 k-mesh, 2,940-point k-mesh for the density of states): 50 s on 16 vCPUs (Intel Xeon)."]}}